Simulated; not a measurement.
{"formula": "AgBiPdS3", "space_group": "P2_12_12_1", "property": "spin–orbit splittings at the band edges", "method": {"name": "r²SCAN with spin–orbit coupling", "program": "dft", "known_error": "In our tests on 11 semiconductors with no atom heavier than tellurium, r²SCAN's split-off energies were typically 5% under the measured ones (in Carrier and Wei, arXiv:cond-mat/0403409), while its gaps are usually too narrow, and its spin splittings have had only one test against measurement (Sakano et al., arXiv:1205.3005)."}, "notes": ["The bands, and so the gap, were made self-consistent with spin–orbit coupling, with no atom moved.", "Coordinates of k are in the reciprocal axes of the conventional cell.", "The remaining notes are on the crystal's structure and ground state.", "r²SCAN puts Cu's and Ag's filled d levels too high, so such a compound's gap is typically 0.6 to 1.1 eV too narrow, and can close."], "caution": "The crystal's structure or ground state is in some doubt; see the notes after the results.", "values": {"r²SCAN_gap_without_the_coupling_eV": 0.86, "r²SCAN_gap_with_the_coupling_eV": 0.79, "valence_top_at": "near k = (0.2, 0, 0)", "conduction_bottom_at": "near k = (0.33, 0, 0)", "valence_spin_splitting_meV": 25, "conduction_spin_splitting_meV": 19}, "structure": {"cell": {"a": 4.748, "b": 8.085, "c": 13.788}, "sites": [["Ag", "4a", 0.0416, 0.1647, 0.441], ["Bi", "4a", 0.0518, 0.1586, 0.1237], ["Pd", "4a", 0.0114, 0.6017, 0.7452], ["S", "4a", 0.1827, 0.1114, 0.9138], ["S", "4a", 0.2346, 0.3475, 0.7131], ["S", "4a", 0.1868, 0.5794, 0.9023]], "relaxed_in": "r²SCAN", "starting_structure": "a calculated one from the Open Quantum Materials Database"}, "ground_state": {"method": "r²SCAN", "program": "dft", "energy_above_hull_meV_per_atom": 13, "magnetic_order": "none"}, "notes_on_the_results": {"notes": ["Without the coupling, neither edge is a threefold level that lies clear of the other bands, so no split-off energy is given.", "Spins at the valence edge: the band's two branches lie 25 meV apart, with their spins along [1 0 0]. The edge is a valley away from the k-points at which time reversal makes them meet, so it has no linear coefficient. Of such points the band comes nearest to the edge at Γ, 52 meV lower, near which its branches part by 2αk, with α of 0.17 eV Å along [1 0 0] and next to nothing across it.", "Spins at the conduction edge: the band's two branches lie 19 meV apart, with their spins along [1 0 0]. The edge is a valley away from the k-points at which time reversal makes them meet, so it has no linear coefficient.", "The remaining notes are on the crystal's structure and ground state.", "The crystal's relaxation moved far from the starting structure.", "The ground state's band edges weren't searched for again with spin–orbit coupling, so its gap with that may be too wide."]}, "run_times": {"this_property": ["r²SCAN+SOC single point with band energies (24 atoms, 30 k-points, with a search for the band edges over many further k-points): 3.8 min on 16 vCPUs (AMD EPYC)."]}}